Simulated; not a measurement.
{"formula": "K3Na(SeO4)2", "space_group": "C2/c", "property": "electric field gradients and quadrupole couplings", "method": {"name": "r²SCAN", "program": "dft", "known_error": "In our tests on 74 crystals, 83 quadrupole couplings of various elements lay typically 10% from the measured ones, and within 25% four times in five, though small ones can be far off."}, "notes": ["The gradients are for atoms at rest. Vzz is the tensor's principal value of largest size. A coupling is the size of eQVzz/h, for the isotope's tabulated quadrupole moment Q (Stone, IAEA, INDC(NDS)-0833, 2021). A site's number counts its element's sites in the structure's order.", "The remaining notes are on the crystal's structure and ground state.", "The gap in r²SCAN is typically 20 to 30% too narrow, by our tests."], "structure": {"cell": {"a": 10.098, "b": 5.859, "c": 15.001, "beta": 89.83}, "sites": [["K", "4e", 0, 0.0499, 0.25], ["K", "8f", 0.1714, 0.4793, 0.587], ["Na", "4a", 0, 0, 0], ["Se", "8f", 0.1633, 0.4853, 0.8636], ["O", "8f", 0.0837, 0.2452, 0.8845], ["O", "8f", 0.0853, 0.3046, 0.4158], ["O", "8f", 0.1708, 0.4567, 0.2574], ["O", "8f", 0.1865, 0.0327, 0.0933]], "relaxed_in": "r²SCAN", "starting_structure": "a measured one from the Crystallography Open Database"}, "values": {"sites": {"K1": {"Vzz_1e21_V_per_m2": 0.96, "asymmetry": 0.69, "isotope": "39K", "quadrupole_coupling_size_MHz": 1.39, "highest_NQR_line_MHz": 0.75}, "K2": {"Vzz_1e21_V_per_m2": -0.96, "asymmetry": 0.74, "isotope": "39K", "quadrupole_coupling_size_MHz": 1.4, "highest_NQR_line_MHz": 0.763}, "Na": {"Vzz_1e21_V_per_m2": -0.198, "asymmetry": 0.64, "Vzz_axis": "at 53° to its shortest bond (to O)", "isotope": "23Na", "quadrupole_coupling_size_MHz": 0.498, "highest_NQR_line_MHz": 0.265}, "Se": {"Vzz_1e21_V_per_m2": -2.58, "asymmetry": 0.47}, "O1": {"Vzz_1e21_V_per_m2": 16.9, "asymmetry": 0.01, "isotope": "17O", "quadrupole_coupling_size_MHz": 10.5, "highest_NQR_line_MHz": 3.14}, "O2": {"Vzz_1e21_V_per_m2": 16.5, "asymmetry": 0.02, "isotope": "17O", "quadrupole_coupling_size_MHz": 10.2, "highest_NQR_line_MHz": 3.07}, "O3": {"Vzz_1e21_V_per_m2": 17.4, "asymmetry": 0.02, "isotope": "17O", "quadrupole_coupling_size_MHz": 10.8, "highest_NQR_line_MHz": 3.23}, "O4": {"Vzz_1e21_V_per_m2": 16.6, "asymmetry": 0.01, "isotope": "17O", "quadrupole_coupling_size_MHz": 10.3, "highest_NQR_line_MHz": 3.09}}}, "ground_state": {"method": "r²SCAN", "program": "dft", "energy_above_hull_meV_per_atom": 0, "magnetic_order": "none"}, "run_times": {"this_property": ["r²SCAN single point with electric field gradients (28 atoms, 98 k-points): 13 s on 16 vCPUs (AMD EPYC)."]}}